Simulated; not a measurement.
{"reaction": "Ti(OMe)4(PH3) → Ti(OMe)4 + PH3", "what": "Loss of PH3 from tetramethoxo(phosphine)titanium as a neutral molecule, in the gas", "ligands": {"OMe": "methoxo", "PH3": "phosphine"}, "about": "Each species is calculated as one uncharged molecule in vacuum, in its lowest form found, whatever its form in a real solid, liquid or vapour. Molecules are chosen to fill series, and some have never been made.", "series": ["Loss of PH3 from M(OMe)4(PH3) as a neutral molecule, in the gas", "Loss of L from Ti(OMe)4L as a neutral molecule, in the gas", "Loss of PH3 from Ti(PH3)Z4 as a neutral molecule, in the gas"], "method": {"program": "The DFT code, in Gaussian basis sets, with all electrons and scalar relativity (X2C).", "structures": "Shapes, conformers and spins were searched with the learned potential OrbMol-v2. The lowest few of each spin were then relaxed in PBE0-D3(BJ), which also gave the harmonic vibrations. That used x2c-TZVPPall on C and H, and the energies' basis on other atoms.", "energies": "Single points on those structures, each with a search for lower electronic states, in x2c-TZVPPall (quadruple zeta from K on) with added diffuse functions, and with no counterpoise correction. Open shells are unrestricted, and so is a singlet where that lowers it. Each species has the spin that is lowest in ωB97M-V, which is the main method. ωB97M(2) is a double hybrid.", "CCSD(T)": "On restricted Hartree–Fock orbitals, in x2c-TZVPPall, plus MP2's change on going to x2c-QZVPPall with added diffuse functions. Hf to Hg instead have cc-pwCVTZ-PP and cc-pwCVQZ-PP, with core potentials. The valence is correlated, with any shells just under it, and the rest is frozen. It isn't extrapolated to a complete basis.", "thermal_terms": "An ideal gas at 1 bar, of rigid rotors with PBE0-D3(BJ)'s unscaled harmonic vibrations. The entropy of modes under about 100 cm⁻¹ is damped by Grimme's formula. Only one conformer counts, so entropies and free energies of floppy molecules are rough. All the methods share these terms, and the spin–orbit shift.", "charges_and_bond_orders": "Intrinsic charges and spin populations come from the DFT code's own form of intrinsic atomic orbitals, and bond orders are Wiberg–Mayer indices in similar orbitals.", "spin_orbit_coupling": "Only degenerate radicals' first-order lowering is counted, from their PBE0 orbitals, or for a free atom from the DFT code's built-in PBE atom."}, "check_against_measurements": "This reaction counts as unchecked, as the check had too few cases like it. On 25 measured binding enthalpies of neutral ligands (mostly CO on transition metals, and amines and ethers on group 13), ωB97M-V is off by a mean of 13 kJ/mol (12%), and misses the marks that were set beforehand.", "check_of_the_search": "Of 139 random reactions that were searched again, with 2.5 times the effort and other random starts, 0 of 263 species and 2 of 32 saddles came out over 4 kJ/mol lower. The largest fall in a barrier was 41 kJ/mol (13%). The reaction enthalpies moved by a mean of 0.1 kJ/mol (0.04%). That leaves out 1 whose repeat hadn't ended.", "products_less_reactants": {"enthalpy_at_298_K_kJ_per_mol": {"ωB97M-V": 10.8, "PBE0-D3(BJ)": 11.0, "r²SCAN-D4": 9.9, "ωB97M(2)": 9.6, "CCSD(T)": 11.0}, "agreement": "The 5 values agree on its sign. They span 1 kJ/mol, or 13% of ωB97M-V's.", "its_parts_kJ_per_mol": {"ωB97M-V electronic energy": 16.0, "spin–orbit shift": 0.0, "PBE0-D3(BJ) zero-point energy": -3.3, "heating to 298 K": -1.9}, "PBE0-D3(BJ)_entropy_at_298_K_J_per_mol_K": 109, "ωB97M-V_Gibbs_energy_at_1_bar_kJ_per_mol": {"298 K": -22, "500 K": -47, "700 K": -71}, "D3(BJ)_dispersion's_part_of_PBE0's_value_kJ_per_mol": 13.0}, "the_broken_bond_in_PBE0-D3(BJ)": {"ligand": "PH3", "binds": "not bonded to the centre", "distances_Å": {"Ti–P": 3.742}, "bond_order": 0.03, "ligand's_intrinsic_charge_e": 0.0, "ligand's_Bader_charge_e": 0.01, "electronic_energy_to_part_the_unrelaxed_fragments_kJ_per_mol": 17, "their_relaxation_afterwards_kJ_per_mol": {"the rest": 0, "the ligand": 0}}, "ceilings_on_the_rate": {"method": "A rough ceiling, as no path was searched: the equilibrium constant, times the rate at which the two products would rejoin if every collision of hard spheres 5 Å across did so, and at most kT/h. A barrier to rejoining, a change of spin or the need to line up makes the real rate lower, perhaps by powers of ten. It's the forward rate alone, in the high-pressure limit, so a small molecule at a reactor's pressure can be far slower, and a surface far faster. The rates aren't checked against measurements, and an error of 10 kJ/mol changes one 8-fold at 300 °C. The methods share their entropies, whose error can be tenfold too, and isn't in the spread.", "200 °C": "In every method it's at the cap that kT/h sets, 10^13.0 per s, so the energies don't limit it.", "300 °C": "In every method it's at the cap that kT/h sets, 10^13.1 per s, so the energies don't limit it.", "400 °C": "In every method it's at the cap that kT/h sets, 10^13.1 per s, so the energies don't limit it."}, "species": [{"species": "Ti(OMe)4(PH3)", "name": "tetramethoxo(phosphine)titanium", "formula": "C4H15O4PTi", "spin": "singlet", "starts_relaxed": {"by the learned potential": 48, "by DFT, until clearly higher": 5}, "in_PBE0-D3(BJ)": {"bonds_to_the_centre": [{"ligand": "OMe", "count": 4, "distances_Å": {"Ti–O": 1.798}, "bond_order": 0.94, "relaxed_force_constant_N_per_m": 325, "ligand's_intrinsic_charge_e": -0.39}, {"ligand": "PH3", "count": 1, "binds": "not bonded to the centre", "distances_Å": {"Ti–P": 3.742}, "bond_order": 0.03, "ligand's_intrinsic_charge_e": 0.0}], "angles_degrees": {"O–Ti–O": [108, 109, 110]}, "centre's_charge_e": {"intrinsic": 1.5, "Bader": 2.32}, "dipole_moment_D": 0.71, "highest_filled_level_eV": -7.62, "orbital_gap_eV": 7.01, "zero_point_energy_kJ_per_mol": 502.8, "entropy_at_298_K_J_per_mol_K": 623, "strongest_harmonic_infrared_bands_[cm⁻¹,km/mol]": [[638, 386], [1166, 653], [1191, 1055], [3006, 381], [3076, 241]], "atoms_Å": "Ti 0.000 0.000 0.000; C -1.867 -1.279 -2.039; O -1.109 -1.104 -0.886; H -1.641 -2.248 -2.495; H -2.936 -1.255 -1.800; H -1.660 -0.495 -2.776; C -0.706 0.442 2.926; O -0.747 0.531 1.539; H -1.564 -0.128 3.296; H -0.745 1.443 3.366; H 0.209 -0.053 3.267; C 2.160 -2.095 0.349; O 1.540 -0.849 0.327; H 3.171 -2.016 -0.063; H 1.599 -2.828 -0.241; H 2.230 -2.468 1.376; C 0.143 2.833 -1.045; O 0.303 1.451 -1.006; H -0.411 3.196 -0.172; H -0.406 3.124 -1.947; H 1.119 3.327 -1.066; P -1.418 -3.072 1.597; H -1.639 -3.820 0.414; H -2.617 -2.330 1.464; H -2.011 -4.055 2.435"}}, {"species": "Ti(OMe)4", "name": "tetramethoxotitanium", "formula": "C4H12O4Ti", "spin": "singlet", "starts_relaxed": {"by the learned potential": 32, "by DFT, until clearly higher": 2}, "in_PBE0-D3(BJ)": {"bonds_to_the_centre": [{"ligand": "OMe", "count": 4, "distances_Å": {"Ti–O": 1.792}, "bond_order": 0.96, "relaxed_force_constant_N_per_m": 346, "ligand's_intrinsic_charge_e": -0.38}], "angles_degrees": {"O–Ti–O": [109, 110]}, "centre's_charge_e": {"intrinsic": 1.51, "Bader": 2.32}, "dipole_moment_D": 0.08, "highest_filled_level_eV": -7.65, "orbital_gap_eV": 7.07, "zero_point_energy_kJ_per_mol": 436.7, "entropy_at_298_K_J_per_mol_K": 522, "strongest_harmonic_infrared_bands_[cm⁻¹,km/mol]": [[644, 595], [1167, 660], [1192, 1171], [3005, 403], [3076, 275]], "atoms_Å": "Ti 0.000 0.000 0.000; C -1.435 -0.094 2.677; O -1.194 -0.239 1.314; H -0.596 0.398 3.181; H -2.335 0.509 2.838; H -1.592 -1.073 3.140; C 0.354 -2.254 -2.008; O 0.362 -1.560 -0.803; H 1.362 -2.606 -2.247; H 0.006 -1.621 -2.831; H -0.305 -3.126 -1.939; C -1.805 1.880 -1.556; O -0.682 1.138 -1.204; H -2.161 1.580 -2.547; H -1.558 2.946 -1.591; H -2.620 1.736 -0.839; C 2.861 0.397 0.924; O 1.514 0.661 0.696; H 3.149 -0.582 0.526; H 3.071 0.407 1.998; H 3.481 1.162 0.447"}}, {"species": "PH3", "name": "phosphine", "formula": "H3P", "smiles": "P", "spin": "singlet"}], "notes_on_the_results": {"remarks": ["In the lowest form found, PH3 is only loosely held, over 1.3 times the sum of the covalent radii from the centre."]}, "run_times": ["search over shapes, conformers and spins, with the learned potential OrbMol-v2, 3 runs (4 to 25 atoms): 8 to 361 s each on 4 vCPUs (AMD EPYC).", "PBE0-D3(BJ) relaxations and vibrations, in the DFT code (25 atoms): 859 s on 16 vCPUs (AMD EPYC).", "single points in four functionals, with PBE0's charges and bond orders, in the DFT code (25 atoms): 137 s on 16 vCPUs (AMD EPYC).", "PBE0-D3(BJ) relaxations and vibrations, in the DFT code (21 atoms): 201 s on 8 vCPUs (AMD EPYC).", "single points in four functionals, with PBE0's charges and bond orders, in the DFT code (21 atoms): 91 s on 8 vCPUs (AMD EPYC).", "PBE0-D3(BJ) relaxations and vibrations, in the DFT code (4 atoms): 8 s on 4 vCPUs (AMD EPYC).", "single points in four functionals, with PBE0's charges and bond orders, in the DFT code (4 atoms): 8 s on 4 vCPUs (AMD EPYC).", "CCSD(T) in a triple-zeta basis, and MP2 in a quadruple-zeta one, in the DFT code (25 atoms): 37 s on one H200.", "CCSD(T) in a triple-zeta basis, and MP2 in a quadruple-zeta one, in the DFT code (21 atoms): 356 s on 32 vCPUs (AMD EPYC).", "CCSD(T) in a triple-zeta basis, and MP2 in a quadruple-zeta one, in the DFT code (4 atoms): 4 s on 4 vCPUs (AMD EPYC).", "PBE0-D3(BJ) single points of the two unrelaxed fragments, in the DFT code (21 atoms): 12 s on 8 vCPUs (AMD EPYC)."]}